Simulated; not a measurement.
{"formula": "Ba2HoNbO6", "space_group": "Fm-3m", "property": "Seebeck coefficient against doping and temperature", "of": {"carriers": "holes"}, "method": {"name": "Boltzmann equation at a constant relaxation time, on r²SCAN's bands with spin–orbit coupling", "program": "VASP 6.6.1 and BoltzTraP2 26.3.1", "known_error": "In our only tests with gaps over 1 eV in r²SCAN, on three oxides and TiCoSb, whose gaps reach 2.2 eV, it fell short of all 14 measured coefficients, typically by a third."}, "notes": ["The bands are VASP's, with its own PAW files, since our DFT code can't give spin–orbit coupling with the PAW files that we made to hold 4f in the core. So their gap without the coupling can differ from the ground state's.", "BoltzTraP2 interpolated the bands from 95 k-points that symmetry leaves distinct, and misses further points near the edges by about 1 meV.", "Each mass is that of one parabolic band with as many holes and the same conductivity or Seebeck coefficient.", "While one sign of carrier conducts, the coefficient depends on how the relaxation time changes with energy, and not on its length. The second set of values has scattering in proportion to the density of states, which in doped crystals missed measurements by more, nearly always falling short, and sometimes had the wrong sign.", "Doping only moves the Fermi level in the static crystal's bands, which is crude at 10²¹ per cm³. Phonon drag and polarons are left out, and whether the crystal can be so doped or so heated isn't calculated.", "The remaining notes are on the crystal's structure and ground state.", "Ho is calculated as trivalent, with its 4f electrons held in the core, so their moment and levels are left out. Its PAW file is pslibrary's, regenerated with an added f projector that was set by agreement with VASP.", "The gap in r²SCAN is usually too narrow, but the 4f levels that are left out, above all Pr's and Tb's, can really lie inside a wide gap, and make the real one narrower still."], "caution": "Some of these results are doubtful; see the notes after them.", "values": {"net_doping_per_cm3": [1e+18, 1e+19, 1e+20, 1e+21], "seebeck_coefficient_microvolt_per_K": {"300 K": [750, 552, 355, 168], "600 K": [822, 624, 426, 229], "900 K": [858, 660, 462, 264]}, "seebeck_coefficient_with_scattering_by_density_of_states_microvolt_per_K": {"300 K": [691, 493, 301, 143], "600 K": [794, 595, 398, 208], "900 K": [832, 634, 436, 239]}, "conductivity_over_relaxation_time_1e18_per_ohm_m_s": {"300 K": [0.013, 0.13, 1.3, 12], "600 K": [0.012, 0.12, 1.2, 12], "900 K": [0.011, 0.11, 1.1, 11]}, "fermi_level_below_the_valence_band_top_eV": {"300 K": [-0.15, -0.09, -0.03, 0.04], "600 K": [-0.37, -0.25, -0.13, 0.0], "900 K": [-0.6, -0.42, -0.24, -0.05]}, "conductivity_mass_in_electron_masses": {"300 K": [2.2, 2.2, 2.2, 2.3], "600 K": [2.3, 2.3, 2.3, 2.4], "900 K": [2.5, 2.5, 2.5, 2.5]}, "seebeck_mass_in_electron_masses": {"300 K": [7.3, 7.3, 7.3, 7.2], "600 K": [6.4, 6.4, 6.4, 6.2], "900 K": [5.6, 5.6, 5.6, 5.5]}, "highest_power_factor_over_relaxation_time_1e10_W_per_m_K2_s": {"300 K": 35, "600 K": 63, "900 K": 77}, "doping_at_that_power_factor_per_cm3": {"300 K": 1e+21, "600 K": 1e+21, "900 K": 1e+21}, "seebeck_coefficient_at_that_power_factor_microvolt_per_K": {"300 K": 168, "600 K": 229, "900 K": 264}, "gap_of_these_bands_eV": 3.48}, "structure": {"cell": {"a": 8.439}, "sites": [["Ba", "8c", 0.25, 0.25, 0.25], ["Ho", "4a", 0, 0, 0], ["Nb", "4b", 0.5, 0.5, 0.5], ["O", "24e", 0.2635, 0, 0]], "relaxed_in": "r²SCAN", "starting_structure": "a calculated one from the Materials Project"}, "ground_state": {"method": "r²SCAN", "program": "our DFT code", "energy_above_hull_meV_per_atom": 0, "magnetic_order_without_4f_moments": "none"}, "notes_on_the_results": {"notes": ["The bands have a gap of 3.48 eV, against a gap of 3.52 eV without spin–orbit coupling. The 4f electrons of Ho are held in the core. That leaves out their moments, which would scatter the carriers, and their levels, which may lie in the gap and trap them.", "Within 0.3 eV of their top, the valence bands have maxima at Γ (one valley, shared by 2 bands), at Γ (one valley, 0.02 eV lower) and at Γ (one valley, shared by 2 bands, 0.18 eV lower).", "The highest power factor is sought among the dopings of 10¹⁷ to 10²¹ per cm³ that give the coefficient the carriers' own sign, and leave the Fermi level within 0.5 eV of the gap. At 300, 600 and 900 K it is still rising at one of those limits."]}, "run_times": {"this_property": ["VASP, r²SCAN single point, 2 runs (10 atoms): 42 s (3×3×3 k-mesh, light settings) and 87 s (5×5×5 k-mesh) on 4 vCPUs (AMD EPYC).", "VASP, r²SCAN single point with band energies (10 atoms, 4×4×4 k-mesh, bands at 34 k-points): 4.3 min on 4 vCPUs (AMD EPYC).", "VASP, r²SCAN+SOC single point with band energies, 3 runs (10 atoms, 4×4×4 k-mesh): from 17 min (bands at 20 k-points) to 28 min (bands at 59 k-points) on 4 vCPUs (AMD EPYC), summing to 64 min.", "BoltzTraP2, band interpolation and Boltzmann transport (10 atoms, 12 bands, 95 irreducible k-points): 7 s on 4 vCPUs (AMD EPYC).", "BoltzTraP2, band interpolation and search for valleys (10 atoms, 12 bands, 95 irreducible k-points): 4 s on 4 vCPUs (AMD EPYC).", "Together these used 4.7 vCPU-hours."]}}